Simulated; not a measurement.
{"material": "amorphous Sn₇₁Al₁₅In₁₄ oxide", "family": "amorphous oxide semiconductors", "design": {"base": "Sn", "second": "Al", "second_percent": 15, "third": "In", "third_percent": 14, "fourth": null, "fourth_percent": 0}, "nominal_atomic_percent": {"Al": 5.25, "In": 4.9, "O": 64.97, "Sn": 24.87}, "method": "One cell of this glass, which learned potentials quenched from the melt and DFT then relaxed. One cell's values scatter about the glass's. Springs kept the hot anions from pairing. So fast a quench leaves more disorder than a real glass has, and the composition may really crystallise or unmix. VASP then calculated the cells in r²SCAN+rVV10 at one k-point, without spin. A cell counts as relaxed if no force is over 0.15 eV/Å. A learned potential proposes how the ions follow a strain or a field, and directions in which it slides are pinned. That can leave one cell's modulus a fifth too high. The moduli are Voigt's averages, an upper bound. Neighbours are counted within 1.32 times the cation's usual distance to its three nearest anions, and their means are over the cations. The mean bond length averages each kind of bond's median. The formation energy is from the elements' crystals and molecules, whose runs had their own cutoff and k-meshes, with no correction. The electrons' responses are plain r²SCAN's. ε∞ is from our DFT code, by perturbation theory on a 3×3×3 mesh, with the cells as VASP had relaxed them. The ions' part of κ is VASP's, with Born charges from a finite field at one k-point. The spectrum is VASP's, of independent electrons on a 3×3×3 mesh, with the empty bands raised by HSE06's shift. Tauc's line is fitted where α is 30,000 to 200,000 per cm, and no gap is given where it ends well below the cells' lowest transitions. The index is at 633 nm, from our DFT code's ε∞, with that spectrum's dispersion.", "check_against_measurements": {"summary": "Against measurements on dense films and bulk glasses of oxides and oxynitrides, this method's mean error, and its root-mean-square error in a change, were: density 1% low and 5% (45 cases); Young's modulus 18% low and 21% (29 cases); index 1% high and 3% (34 cases); dielectric constant κ 3% low and 37% (76 cases); Tauc gap 13% low and 23% (31 cases, and 1 with no value). Over amorphous materials of all sorts, they were 1% high and 2% for 50 bond lengths, and 1% high and 13% for 53 coordination numbers. No formation energy or thermal conductivity was compared. Those cases had ε∞ from VASP's finite field at one k-point, so the index and κ with our DFT code's ε∞ haven't been compared with measurements.", "properties": {"density": {"bar": "met", "least_change_taken_as_resolved": "12%"}, "Young's modulus": {"bar": "missed, with an error in a change of 21% (23% among films), against a bar of 11% and 64% for predicting no change", "least_change_taken_as_resolved": "26%"}, "refractive index": {"bar": "missed, with an error in a change of 4.1% among films, against a bar of 3.5% and 19% for predicting no change", "least_change_taken_as_resolved": "7%"}, "dielectric constant κ": {"bar": "missed, with an error in a change of 37% (45% among films), against a bar of 15% and 90% for predicting no change", "least_change_taken_as_resolved": "57%"}, "mean bond length": {"bar": "missed, with an error in a change of 2.7% among films, against a bar of 2% and 22% for predicting no change", "least_change_taken_as_resolved": "4%"}, "mean coordination number": {"bar": "missed, with an error in a change of 13% (15% among films), against a bar of 10% and 69% for predicting no change", "least_change_taken_as_resolved": "17%"}}}, "atoms_in_the_cell": {"Al": 5, "In": 5, "O": 65, "Sn": 25}, "density_g_per_cm3": 6.351, "youngs_modulus_gpa": 133.217, "mean_coordination": 5.8, "mean_bond_length_angstrom": 2.055, "formation_energy_ev_per_atom": -1.945, "static_dielectric_constant": 14.85, "refractive_index": 2.089, "tauc_gap_ev": 2.435, "bulk_modulus_gpa": 120.709, "shear_modulus_gpa": 50.612, "electronic_dielectric_constant": 4.16, "hse06_gap_between_levels_at_gamma_ev": 2.105, "failures": [], "structure_from_the_learned_potential": {"cubic_cell_side_angstrom": 10.744, "positions_angstrom": {"Al": [[6.575, 9.197, 6.306], [2.174, 0.592, 10.189], [4.177, 0.115, 4.507], [8.383, 8.702, 2.447], [10.54, 10.612, 7.957]], "In": [[6.471, 2.967, 9.253], [1.147, 0.62, 2.809], [6.902, 6.303, 4.038], [8.211, 0.227, 10.606], [7.638, 3.123, 1.934]], "O": [[8.291, 3.944, 9.114], [7.255, 0.834, 1.706], [7.504, 2.106, 4.083], [2.53, 3.828, 3.892], [7.526, 4.984, 5.42], [6.187, 0.537, 9.945], [3.334, 1.584, 0.582], [5.701, 9.695, 7.767], [4.644, 9.815, 0.911], [1.096, 2.608, 1.851], [6.082, 7.761, 5.456], [3.9, 7.903, 9.502], [10.676, 1.901, 4.124], [3.102, 9.013, 6.578], [8.43, 6.997, 2.81], [3.895, 9.113, 4.028], [7.006, 8.466, 10.12], [9.798, 7.214, 9.825], [0.175, 4.232, 5.346], [1.62, 6.645, 7.724], [6.234, 4.242, 7.442], [3.666, 10.672, 9.193], [9.09, 9.528, 1.067], [0.09, 8.834, 7.277], [1.215, 10.47, 0.808], [9.307, 4.116, 2.65], [1.329, 2.211, 9.905], [0.045, 4.697, 0.173], [1.468, 1.851, 6.691], [0.823, 9.464, 3.744], [6.635, 9.005, 2.714], [2.504, 5.036, 9.854], [0.703, 5.59, 2.711], [10.689, 7.654, 1.629], [6.289, 4.525, 2.906], [4.379, 2.757, 8.685], [9.408, 9.809, 9.209], [4.722, 6.511, 3.72], [6.012, 10.462, 5.224], [6.581, 1.686, 7.319], [9.716, 6.349, 7.041], [4.834, 3.394, 4.997], [2.765, 4.313, 6.655], [5.998, 2.886, 0.585], [4.008, 1.023, 6.08], [1.502, 7.709, 10.051], [9.996, 1.535, 8.266], [5.373, 6.984, 1.009], [0.03, 4.341, 8.243], [2.712, 1.049, 4.049], [7.957, 5.393, 0.636], [4.377, 6.547, 7.182], [7.505, 6.613, 8.328], [10.564, 7.309, 4.746], [3.521, 4.671, 1.446], [1.247, 10.236, 9.005], [9.001, 2.108, 0.256], [5.105, 0.789, 3.091], [2.89, 7.55, 1.829], [8.768, 9.787, 3.824], [2.297, 6.707, 4.818], [5.147, 5.37, 9.724], [8.3, 8.923, 6.509], [10.053, 0.203, 6.221], [8.658, 3.1, 6.501]], "Sn": [[9.023, 7.994, 8.122], [6.796, 6.465, 10.245], [7.049, 0.215, 3.616], [2.848, 2.612, 5.516], [5.264, 9.352, 9.74], [6.735, 3.032, 5.703], [4.832, 0.884, 7.823], [0.029, 8.947, 0.063], [10.376, 2.216, 6.177], [2.275, 8.546, 8.271], [9.669, 5.81, 1.606], [8.285, 4.955, 7.335], [10.111, 3.001, 9.608], [0.79, 5.96, 6.048], [0.441, 3.713, 3.39], [5.222, 1.07, 1.087], [2.308, 3.374, 0.464], [4.041, 7.544, 5.53], [3.629, 6.38, 0.171], [4.346, 4.522, 3.324], [1.285, 7.512, 3.196], [4.274, 4.731, 7.872], [10.113, 9.22, 5.267], [4.741, 8.365, 2.37], [0.626, 5.891, 9.343]]}}, "structure_relaxed_by_dft": {"cubic_cell_side_angstrom": 10.724, "positions_angstrom": {"Al": [[6.586, 9.183, 6.291], [2.162, 0.56, 10.22], [4.213, 0.131, 4.523], [8.432, 8.689, 2.372], [10.431, 10.575, 7.933]], "In": [[6.44, 3.042, 9.261], [1.172, 0.611, 2.849], [6.882, 6.314, 4.018], [8.161, 0.209, 10.503], [7.617, 3.107, 1.932]], "O": [[8.291, 3.977, 9.071], [7.247, 0.804, 1.658], [7.493, 2.105, 4.059], [2.524, 3.836, 3.881], [7.496, 4.987, 5.391], [6.09, 0.558, 9.9], [3.347, 1.583, 0.554], [5.714, 9.683, 7.759], [4.609, 9.803, 0.91], [1.122, 2.594, 1.835], [6.064, 7.75, 5.457], [3.906, 7.893, 9.457], [10.65, 1.879, 4.098], [3.099, 9.017, 6.573], [8.408, 6.984, 2.788], [3.929, 9.117, 4.048], [6.967, 8.477, 10.187], [9.888, 7.305, 9.783], [0.158, 4.198, 5.317], [1.615, 6.664, 7.735], [6.179, 4.26, 7.423], [3.553, 10.609, 9.127], [9.134, 9.542, 0.978], [0.119, 8.849, 7.249], [1.32, 10.404, 0.906], [9.291, 4.091, 2.627], [1.303, 2.148, 9.901], [0.049, 4.694, 0.173], [1.472, 1.811, 6.637], [0.871, 9.435, 3.791], [6.661, 8.982, 2.678], [2.533, 4.971, 9.768], [0.712, 5.574, 2.692], [10.622, 7.684, 1.713], [6.276, 4.531, 2.869], [4.332, 2.759, 8.679], [9.159, 9.838, 8.996], [4.708, 6.507, 3.713], [6.053, 10.462, 5.215], [6.576, 1.706, 7.348], [9.738, 6.291, 7.106], [4.826, 3.405, 4.981], [2.699, 4.333, 6.635], [5.968, 2.895, 0.599], [4.044, 1.05, 6.088], [1.615, 7.528, 10.174], [10.011, 1.541, 8.232], [5.299, 6.97, 1.002], [0.122, 4.275, 8.224], [2.756, 1.067, 4.044], [7.97, 5.419, 0.595], [4.351, 6.532, 7.18], [7.483, 6.651, 8.339], [10.557, 7.257, 4.778], [3.467, 4.694, 1.432], [1.095, 10.08, 9.166], [8.934, 2.105, 0.215], [5.127, 0.789, 3.091], [2.87, 7.563, 1.882], [8.814, 9.782, 3.746], [2.316, 6.676, 4.838], [5.13, 5.35, 9.72], [8.304, 8.809, 6.393], [9.965, 0.207, 6.191], [8.635, 3.113, 6.491]], "Sn": [[9.013, 7.989, 8.084], [6.735, 6.476, 10.25], [7.081, 0.2, 3.584], [2.858, 2.616, 5.501], [5.241, 9.338, 9.724], [6.717, 3.015, 5.699], [4.83, 0.897, 7.853], [0.148, 8.902, 0.121], [10.35, 2.211, 6.157], [2.278, 8.537, 8.267], [9.651, 5.798, 1.617], [8.209, 4.983, 7.3], [10.082, 2.992, 9.58], [0.842, 5.879, 6.066], [0.445, 3.694, 3.362], [5.214, 1.069, 1.095], [2.314, 3.355, 0.424], [4.04, 7.541, 5.535], [3.519, 6.417, 0.176], [4.336, 4.53, 3.294], [1.29, 7.481, 3.239], [4.2, 4.733, 7.898], [10.111, 9.193, 5.243], [4.741, 8.364, 2.376], [0.627, 5.852, 9.314]]}}, "run_times": ["r²SCAN response to a field in our DFT code, 4 runs (100 atoms): 27 to 33 s each on one H100."]}